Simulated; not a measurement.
{"material": "amorphous Nb₀.₈Mg₀.₂O₁.₈₉N₀.₂₁ on 4H-SiC", "family": "amorphous insulators on GaN and silicon carbide", "design": {"channel": "4H-SiC", "host": "Nb", "guest": "Mg", "share": 0.2, "nitrogen": 0.1}, "what": "one periodic stack of amorphous Nb₀.₈Mg₀.₂O₁.₈₉N₀.₂₁ and 4H-SiC(0001), with two interfaces", "formula": "Mg6Nb24C120H24N8O66Si120", "method": "Quenched from the melt with the learned potential PET-MAD, and partly relaxed in r²SCAN with the channel's inner planes held. The barriers use this stack's line-up, HSE06 edges for the channel, and dielectric-dependent PBE0 edges for the vibrating glass. The channel is two mirrored halves, whose backs are capped with hydrogen and face each other across a gap.", "check_against_measurements": {"summary": "Barriers for holes were compared with 18 photoemission values from three groups, mostly of simple oxides on GaN. A change of insulator within one group's values was 0.63 eV off, against 1.03 eV for predicting no change, but among the metal oxides alone it was hardly better than predicting no change. Barriers for electrons failed the same check (1.6 eV off, no better than no change), and oxynitrides, the interface's own dipole and the other properties are unchecked.", "properties": {"barrier for holes": {"bar": "missed, with an error in a change of 0.63 eV, where 0.5 was allowed and predicting no change gives 1.03", "least_change_taken_as_resolved": "0.65 eV"}}, "failed": {"barrier for electrons": "an error in a change of 1.63 eV, against a bar of 0.50 and 1.60 for predicting no change"}}, "known_limit": "Against 12 measured cases on GaN and SiC, ten of this method's conduction edges were within about 0.8 eV, as often high as low. MgO's was about 3 eV too low, and that of an oxide of Al and Ti 1.5 eV too high. So a change in the barrier for electrons between insulators was no better than predicting none.", "caveats": ["By our own rule, a cell is partly crystallised if its cations' strongest Bragg peak is over half a perfect crystal's. Glassy ones have 0.15 to 0.4 of it, and some lie between.", "The hybrid's gaps of these glasses can miss those of real films by about 2 eV either way. Silica's is 9.9 eV against a measured 8.9 (Afanas'ev and Stesmans, 2000), and MgO's barriers on GaN are 2.3 eV for holes and 0.1 for electrons, against a measured 1.2 and 2.8 (Supardan and colleagues, 2019)."], "quench_ps": 13.8, "partly_crystallised": false, "strongest_bragg_peak_of_the_cations": 0.282, "barriers_ev": {"electrons": -0.235, "holes": 1.852}, "r2scan_gap_at_one_k_point_ev": 1.716, "largest_force_left_ev_angstrom": 0.532, "structure_from_learned_potential": {"lattice_angstrom": [[9.228, 5.328, 0.0], [-9.228, 5.328, 0.0], [0.0, 0.0, 46.579]], "sites_fractional": [["Si", 0.0061, 0.5012, 0.5895], ["Si", 0.1704, 0.8365, 0.5896], ["Si", 0.0038, 0.0029, 0.5884], ["Si", 0.169, 0.3378, 0.5872], ["Si", 0.3372, 0.6722, 0.5879], ["Si", 0.3334, 0.1696, 0.5885], ["Si", 0.496, 0.4956, 0.5904], ["Si", 0.6688, 0.8347, 0.5885], ["Si", 0.5047, 0.005, 0.5874], ["Si", 0.6679, 0.3341, 0.5885], ["Si", 0.8383, 0.6703, 0.5906], ["Si", 0.8371, 0.1703, 0.5881], ["C", 0.1692, 0.669, 0.5755], ["C", 0.3363, 0.0034, 0.5755], ["C", 0.168, 0.1699, 0.5745], ["C", 0.3361, 0.5045, 0.575], ["C", 0.5038, 0.837, 0.5745], ["C", 0.5019, 0.3344, 0.5752], ["C", 0.6671, 0.6654, 0.5773], ["C", 0.8351, 0.0012, 0.5757], ["C", 0.6703, 0.1699, 0.5744], ["C", 0.837, 0.5023, 0.5769], ["C", 0.0021, 0.8351, 0.575], ["C", 0.0021, 0.3354, 0.5744], ["Si", 0.1667, 0.6669, 0.5346], ["Si", 0.3335, 0.0006, 0.5346], ["Si", 0.1667, 0.1669, 0.5342], ["Si", 0.334, 0.501, 0.5344], ["Si", 0.5007, 0.8339, 0.5341], ["Si", 0.5003, 0.3336, 0.5346], ["Si", 0.6667, 0.6661, 0.5353], ["Si", 0.8335, 1.0, 0.5345], ["Si", 0.6671, 0.1673, 0.5341], ["Si", 0.8342, 0.5007, 0.5351], ["Si", 0.0002, 0.8333, 0.5347], ["Si", 0.0002, 0.3338, 0.5341], ["C", 0.1667, 0.5, 0.5209], ["C", 0.3333, 0.8333, 0.5209], ["C", 0.1667, 1.0, 0.5209], ["C", 0.3333, 0.3333, 0.5209], ["C", 0.5, 0.6667, 0.5209], ["C", 0.5, 0.1667, 0.5209], ["C", 0.6667, 0.5, 0.5209], ["C", 0.8333, 0.8333, 0.5209], ["C", 0.6667, 1.0, 0.5209], ["C", 0.8333, 0.3333, 0.5209], ["C", 0.0, 0.6667, 0.5209], ["C", 0.0, 0.1667, 0.5209], ["Si", 0.1667, 0.5, 0.4802], ["Si", 0.3333, 0.8333, 0.4802], ["Si", 0.1667, 1.0, 0.4802], ["Si", 0.3333, 0.3333, 0.4802], ["Si", 0.5, 0.6667, 0.4802], ["Si", 0.5, 0.1667, 0.4802], ["Si", 0.6667, 0.5, 0.4802], ["Si", 0.8333, 0.8333, 0.4802], ["Si", 0.6667, 1.0, 0.4802], ["Si", 0.8333, 0.3333, 0.4802], ["Si", 0.0, 0.6667, 0.4802], ["Si", 0.0, 0.1667, 0.4802], ["C", 0.1667, 0.6667, 0.4667], ["C", 0.3333, 0.0, 0.4667], ["C", 0.1667, 0.1667, 0.4667], ["C", 0.3333, 0.5, 0.4667], ["C", 0.5, 0.8333, 0.4667], ["C", 0.5, 0.3333, 0.4667], ["C", 0.6667, 0.6667, 0.4667], ["C", 0.8333, 0.0, 0.4667], ["C", 0.6667, 0.1667, 0.4667], ["C", 0.8333, 0.5, 0.4667], ["C", 0.0, 0.8333, 0.4667], ["C", 0.0, 0.3333, 0.4667], ["Si", 0.1667, 0.6667, 0.4262], ["Si", 0.3333, 0.0, 0.4262], ["Si", 0.1667, 0.1667, 0.4262], ["Si", 0.3333, 0.5, 0.4262], ["Si", 0.5, 0.8333, 0.4262], ["Si", 0.5, 0.3333, 0.4262], ["Si", 0.6667, 0.6667, 0.4262], ["Si", 0.8333, 0.0, 0.4262], ["Si", 0.6667, 0.1667, 0.4262], ["Si", 0.8333, 0.5, 0.4262], ["Si", 0.0, 0.8333, 0.4262], ["Si", 0.0, 0.3333, 0.4262], ["C", 1.0, 0.5, 0.4128], ["C", 0.1667, 0.8333, 0.4128], ["C", 0.0, 0.0, 0.4128], ["C", 0.1667, 0.3333, 0.4128], ["C", 0.3333, 0.6667, 0.4128], ["C", 0.3333, 0.1667, 0.4128], ["C", 0.5, 0.5, 0.4128], ["C", 0.6667, 0.8333, 0.4128], ["C", 0.5, 1.0, 0.4128], ["C", 0.6667, 0.3333, 0.4128], ["C", 0.8333, 0.6667, 0.4128], ["C", 0.8333, 0.1667, 0.4128], ["Si", 1.0, 0.5, 0.3721], ["Si", 0.1667, 0.8333, 0.3721], ["Si", 0.0, 0.0, 0.3721], ["Si", 0.1667, 0.3333, 0.3721], ["Si", 0.3333, 0.6667, 0.3721], ["Si", 0.3333, 0.1667, 0.3721], ["Si", 0.5, 0.5, 0.3721], ["Si", 0.6667, 0.8333, 0.3721], ["Si", 0.5, 1.0, 0.3721], ["Si", 0.6667, 0.3333, 0.3721], ["Si", 0.8333, 0.6667, 0.3721], ["Si", 0.8333, 0.1667, 0.3721], ["C", 0.1667, 0.6667, 0.3586], ["C", 0.3333, 0.0, 0.3586], ["C", 0.1667, 0.1667, 0.3586], ["C", 0.3333, 0.5, 0.3586], ["C", 0.5, 0.8333, 0.3586], ["C", 0.5, 0.3333, 0.3586], ["C", 0.6667, 0.6667, 0.3586], ["C", 0.8333, 0.0, 0.3586], ["C", 0.6667, 0.1667, 0.3586], ["C", 0.8333, 0.5, 0.3586], ["C", 0.0, 0.8333, 0.3586], ["C", 0.0, 0.3333, 0.3586], ["H", 0.1667, 0.6667, 0.3356], ["H", 0.3333, 0.0, 0.3356], ["H", 0.1667, 0.1667, 0.3356], ["H", 0.3333, 0.5, 0.3356], ["H", 0.5, 0.8333, 0.3356], ["H", 0.5, 0.3333, 0.3356], ["H", 0.6667, 0.6667, 0.3356], ["H", 0.8333, 0.0, 0.3356], ["H", 0.6667, 0.1667, 0.3356], ["H", 0.8333, 0.5, 0.3356], ["H", 0.0, 0.8333, 0.3356], ["H", 0.0, 0.3333, 0.3356], ["Si", 0.0022, 0.5033, 0.0013], ["Si", 0.1638, 0.833, 0.9975], ["Si", 0.9985, 0.0027, 0.0008], ["Si", 0.1623, 0.3337, 0.0004], ["Si", 0.336, 0.6729, 0.9995], ["Si", 0.3291, 0.1683, 0.0002], ["Si", 0.4963, 0.4999, 0.0005], ["Si", 0.6647, 0.838, 0.0017], ["Si", 0.4992, 0.0011, 0.9983], ["Si", 0.6626, 0.3352, 0.9972], ["Si", 0.8292, 0.6691, 0.997], ["Si", 0.8304, 0.1714, 0.0012], ["C", 0.168, 0.6697, 0.0136], ["C", 0.3318, 0.0015, 0.0119], ["C", 0.1646, 0.1691, 0.0142], ["C", 0.33, 0.5015, 0.0127], ["C", 0.4984, 0.837, 0.0143], ["C", 0.4976, 0.334, 0.0131], ["C", 0.6643, 0.6683, 0.0131], ["C", 0.833, 0.0044, 0.0137], ["C", 0.6629, 0.169, 0.0129], ["C", 0.8316, 0.5024, 0.0116], ["C", 0.9967, 0.8338, 0.0121], ["C", 0.9985, 0.335, 0.0145], ["Si", 0.1672, 0.6677, 0.0538], ["Si", 0.3332, 0.0, 0.0531], ["Si", 0.1666, 0.1672, 0.0544], ["Si", 0.3326, 0.5003, 0.0538], ["Si", 0.4993, 0.8341, 0.0542], ["Si", 0.4999, 0.3332, 0.0537], ["Si", 0.6666, 0.6667, 0.0538], ["Si", 0.8334, 0.0008, 0.0543], ["Si", 0.6655, 0.1671, 0.0536], ["Si", 0.8327, 0.5006, 0.0531], ["Si", 0.9993, 0.8327, 0.0532], ["Si", 1.0, 0.3336, 0.0546], ["C", 0.1667, 0.5, 0.0675], ["C", 0.3333, 0.8333, 0.0675], ["C", 0.1667, 1.0, 0.0675], ["C", 0.3333, 0.3333, 0.0675], ["C", 0.5, 0.6667, 0.0675], ["C", 0.5, 0.1667, 0.0675], ["C", 0.6667, 0.5, 0.0675], ["C", 0.8333, 0.8333, 0.0675], ["C", 0.6667, 1.0, 0.0675], ["C", 0.8333, 0.3333, 0.0675], ["C", 0.0, 0.6667, 0.0675], ["C", 0.0, 0.1667, 0.0675], ["Si", 0.1667, 0.5, 0.1081], ["Si", 0.3333, 0.8333, 0.1081], ["Si", 0.1667, 1.0, 0.1081], ["Si", 0.3333, 0.3333, 0.1081], ["Si", 0.5, 0.6667, 0.1081], ["Si", 0.5, 0.1667, 0.1081], ["Si", 0.6667, 0.5, 0.1081], ["Si", 0.8333, 0.8333, 0.1081], ["Si", 0.6667, 1.0, 0.1081], ["Si", 0.8333, 0.3333, 0.1081], ["Si", 0.0, 0.6667, 0.1081], ["Si", 0.0, 0.1667, 0.1081], ["C", 0.1667, 0.6667, 0.1217], ["C", 0.3333, 0.0, 0.1217], ["C", 0.1667, 0.1667, 0.1217], ["C", 0.3333, 0.5, 0.1217], ["C", 0.5, 0.8333, 0.1217], ["C", 0.5, 0.3333, 0.1217], ["C", 0.6667, 0.6667, 0.1217], ["C", 0.8333, 0.0, 0.1217], ["C", 0.6667, 0.1667, 0.1217], ["C", 0.8333, 0.5, 0.1217], ["C", 0.0, 0.8333, 0.1217], ["C", 0.0, 0.3333, 0.1217], ["Si", 0.1667, 0.6667, 0.1622], ["Si", 0.3333, 0.0, 0.1622], ["Si", 0.1667, 0.1667, 0.1622], ["Si", 0.3333, 0.5, 0.1622], ["Si", 0.5, 0.8333, 0.1622], ["Si", 0.5, 0.3333, 0.1622], ["Si", 0.6667, 0.6667, 0.1622], ["Si", 0.8333, 0.0, 0.1622], ["Si", 0.6667, 0.1667, 0.1622], ["Si", 0.8333, 0.5, 0.1622], ["Si", 0.0, 0.8333, 0.1622], ["Si", 0.0, 0.3333, 0.1622], ["C", 1.0, 0.5, 0.1756], ["C", 0.1667, 0.8333, 0.1756], ["C", 0.0, 0.0, 0.1756], ["C", 0.1667, 0.3333, 0.1756], ["C", 0.3333, 0.6667, 0.1756], ["C", 0.3333, 0.1667, 0.1756], ["C", 0.5, 0.5, 0.1756], ["C", 0.6667, 0.8333, 0.1756], ["C", 0.5, 1.0, 0.1756], ["C", 0.6667, 0.3333, 0.1756], ["C", 0.8333, 0.6667, 0.1756], ["C", 0.8333, 0.1667, 0.1756], ["Si", 1.0, 0.5, 0.2162], ["Si", 0.1667, 0.8333, 0.2162], ["Si", 0.0, 0.0, 0.2162], ["Si", 0.1667, 0.3333, 0.2162], ["Si", 0.3333, 0.6667, 0.2162], ["Si", 0.3333, 0.1667, 0.2162], ["Si", 0.5, 0.5, 0.2162], ["Si", 0.6667, 0.8333, 0.2162], ["Si", 0.5, 1.0, 0.2162], ["Si", 0.6667, 0.3333, 0.2162], ["Si", 0.8333, 0.6667, 0.2162], ["Si", 0.8333, 0.1667, 0.2162], ["C", 0.1667, 0.6667, 0.2298], ["C", 0.3333, 0.0, 0.2298], ["C", 0.1667, 0.1667, 0.2298], ["C", 0.3333, 0.5, 0.2298], ["C", 0.5, 0.8333, 0.2298], ["C", 0.5, 0.3333, 0.2298], ["C", 0.6667, 0.6667, 0.2298], ["C", 0.8333, 0.0, 0.2298], ["C", 0.6667, 0.1667, 0.2298], ["C", 0.8333, 0.5, 0.2298], ["C", 0.0, 0.8333, 0.2298], ["C", 0.0, 0.3333, 0.2298], ["H", 0.1667, 0.6667, 0.2527], ["H", 0.3333, 0.0, 0.2527], ["H", 0.1667, 0.1667, 0.2527], ["H", 0.3333, 0.5, 0.2527], ["H", 0.5, 0.8333, 0.2527], ["H", 0.5, 0.3333, 0.2527], ["H", 0.6667, 0.6667, 0.2527], ["H", 0.8333, 0.0, 0.2527], ["H", 0.6667, 0.1667, 0.2527], ["H", 0.8333, 0.5, 0.2527], ["H", 0.0, 0.8333, 0.2527], ["H", 0.0, 0.3333, 0.2527], ["Nb", 0.5915, 0.8617, 0.8314], ["O", 0.8533, 0.6854, 0.6259], ["O", 0.0595, 0.2915, 0.7558], ["O", 0.0062, 0.9997, 0.6237], ["O", 0.077, 0.5859, 0.8609], ["Nb", 0.7117, 0.2028, 0.648], ["O", 0.7955, 0.4537, 0.8551], ["O", 0.1593, 0.8185, 0.9635], ["O", 0.4766, 0.4225, 0.8495], ["O", 0.1982, 0.1219, 0.7468], ["Nb", 0.9276, 0.4298, 0.8799], ["O", 0.3256, 0.4001, 0.7281], ["O", 0.5834, 0.9185, 0.793], ["O", 0.0058, 0.1959, 0.9186], ["Nb", 0.2241, 0.2887, 0.7614], ["O", 0.0108, 0.0239, 0.9656], ["O", 0.1723, 0.3465, 0.6225], ["O", 0.6394, 0.733, 0.8524], ["O", 0.9457, 0.2815, 0.8651], ["N", 0.3871, 0.6723, 0.7383], ["O", 0.3407, 0.7644, 0.9106], ["O", 0.6267, 0.284, 0.6999], ["Nb", 0.5351, 0.8412, 0.9368], ["O", 0.3518, 0.6899, 0.9643], ["O", 0.6741, 0.7171, 0.7658], ["O", 0.8369, 0.1948, 0.9659], ["Nb", 0.3166, 0.3115, 0.6515], ["Nb", 0.7209, 0.6132, 0.8606], ["Nb", 0.3548, 0.479, 0.8294], ["Nb", 0.6405, 0.5723, 0.9376], ["O", 0.5107, 0.1936, 0.9021], ["Nb", 0.9737, 0.3327, 0.9394], ["O", 0.5855, 0.7081, 0.9219], ["Nb", 0.0262, 0.8517, 0.6443], ["O", 0.8705, 0.314, 0.6741], ["O", 0.457, 0.6462, 0.8077], ["Mg", 0.2263, 0.0297, 0.709], ["N", 0.7542, 0.4412, 0.7749], ["Mg", 0.83, 0.0884, 0.8877], ["O", 0.075, 0.8976, 0.6818], ["Mg", 0.1796, 0.675, 0.9431], ["O", 0.5229, 0.0105, 0.6231], ["O", 0.3572, 0.6981, 0.6236], ["Mg", 0.6184, 0.1736, 0.9355], ["O", 0.3024, 0.1693, 0.9649], ["Nb", 0.2712, 0.7284, 0.873], ["N", 0.8016, 0.6609, 0.96], ["Nb", 0.5101, 0.8392, 0.6463], ["Nb", 0.3409, 0.5644, 0.7036], ["O", 0.3359, 0.2015, 0.6807], ["N", 0.1784, 0.3157, 0.8128], ["O", 0.6634, 0.318, 0.6242], ["O", 0.6531, 0.9995, 0.9143], ["Nb", 0.1548, 0.1565, 0.9401], ["Nb", 0.8631, 0.4841, 0.8105], ["O", 0.7409, 0.2208, 0.7426], ["Nb", 0.0504, 0.3793, 0.6551], ["O", 0.0215, 0.4964, 0.9661], ["O", 0.7325, 0.0255, 0.8483], ["Mg", 0.8625, 0.2005, 0.7706], ["Nb", 0.763, 0.4092, 0.7317], ["O", 0.9951, 0.0606, 0.8567], ["O", 0.3212, 0.1799, 0.6234], ["O", 0.6031, 0.0241, 0.6723], ["O", 0.4316, 0.3967, 0.7844], ["O", 0.317, 0.3032, 0.9141], ["O", 0.0687, 0.5086, 0.9132], ["O", 0.1727, 0.5284, 0.682], ["O", 0.4665, 0.4666, 0.6247], ["O", 0.9028, 0.7642, 0.8692], ["N", 0.8407, 0.1833, 0.6253], ["O", 0.8975, 0.3178, 0.8096], ["N", 0.1738, 0.8433, 0.6262], ["O", 0.9315, 0.5377, 0.72], ["O", 0.8153, 0.2998, 0.9137], ["O", 0.4681, 0.741, 0.6806], ["N", 0.4046, 0.0151, 0.7228], ["O", 0.6475, 0.9446, 0.7324], ["O", 0.4275, 0.8491, 0.8486], ["Nb", 0.1029, 0.9739, 0.8728], ["O", 0.0235, 0.4906, 0.6245], ["O", 0.6616, 0.8551, 0.9671], ["Nb", 0.627, 0.5235, 0.7768], ["O", 0.1315, 0.2697, 0.6702], ["O", 0.1431, 0.3198, 0.9642], ["O", 0.6502, 0.3311, 0.9625], ["Mg", 0.4769, 0.3572, 0.7058], ["Nb", 0.9837, 0.1949, 0.8265], ["O", 0.5109, 0.9975, 0.9628], ["O", 0.8996, 0.0748, 0.797], ["O", 0.1962, 0.8569, 0.8713], ["Nb", 0.5844, 0.0811, 0.7139], ["O", 0.2792, 0.1412, 0.8648], ["O", 0.4305, 0.4789, 0.679], ["O", 0.303, 0.5616, 0.8591], ["N", 0.6375, 0.5013, 0.8964], ["O", 0.0253, 0.6373, 0.8043], ["Nb", 0.5556, 0.7996, 0.7587], ["O", 0.6198, 0.4822, 0.7349], ["Nb", 0.4436, 0.3024, 0.8872], ["O", 0.1025, 0.0046, 0.9115], ["O", 0.6572, 0.8363, 0.625], ["O", 0.4903, 0.4917, 0.9652], ["O", 0.7235, 0.5772, 0.8169]]}, "structure_after_r2scan": {"lattice_angstrom": [[9.228, 5.328, 0.0], [-9.228, 5.328, 0.0], [0.0, 0.0, 46.579]], "sites_fractional": [["Si", 0.0049, 0.4977, 0.5893], ["Si", 0.1678, 0.8327, 0.5896], ["Si", 0.0015, 0.9988, 0.5884], ["Si", 0.1674, 0.3336, 0.5873], ["Si", 0.335, 0.6689, 0.5875], ["Si", 0.3315, 0.1655, 0.5878], ["Si", 0.4933, 0.491, 0.5915], ["Si", 0.6667, 0.8305, 0.588], ["Si", 0.5027, 0.0005, 0.5878], ["Si", 0.6661, 0.3293, 0.5889], ["Si", 0.8353, 0.6656, 0.5901], ["Si", 0.8359, 0.1663, 0.5876], ["C", 0.1673, 0.666, 0.5754], ["C", 0.3348, 0.9997, 0.5756], ["C", 0.166, 0.1662, 0.5744], ["C", 0.3349, 0.501, 0.5754], ["C", 0.5022, 0.8338, 0.5743], ["C", 0.5008, 0.3318, 0.5756], ["C", 0.6641, 0.6609, 0.5772], ["C", 0.8335, 0.9975, 0.5754], ["C", 0.6684, 0.1661, 0.5744], ["C", 0.8352, 0.498, 0.5769], ["C", 0.0001, 0.8317, 0.5748], ["C", 0.0013, 0.3323, 0.5743], ["Si", 0.1663, 0.6664, 0.5346], ["Si", 0.3334, 0.9999, 0.5346], ["Si", 0.1662, 0.1663, 0.5342], ["Si", 0.334, 0.5003, 0.5346], ["Si", 0.5004, 0.8335, 0.534], ["Si", 0.5003, 0.3334, 0.5348], ["Si", 0.6658, 0.665, 0.5353], ["Si", 0.8332, 0.9993, 0.5344], ["Si", 0.6667, 0.1666, 0.5341], ["Si", 0.8339, 0.4998, 0.5352], ["Si", 0.9999, 0.8329, 0.5346], ["Si", 0.0002, 0.3333, 0.5341], ["C", 0.1667, 0.5, 0.5209], ["C", 0.3333, 0.8333, 0.5209], ["C", 0.1667, 1.0, 0.5209], ["C", 0.3333, 0.3333, 0.5209], ["C", 0.5, 0.6667, 0.5209], ["C", 0.5, 0.1667, 0.5209], ["C", 0.6667, 0.5, 0.5209], ["C", 0.8333, 0.8333, 0.5209], ["C", 0.6667, 1.0, 0.5209], ["C", 0.8333, 0.3333, 0.5209], ["C", 0.0, 0.6667, 0.5209], ["C", 0.0, 0.1667, 0.5209], ["Si", 0.1667, 0.5, 0.4802], ["Si", 0.3333, 0.8333, 0.4802], ["Si", 0.1667, 1.0, 0.4802], ["Si", 0.3333, 0.3333, 0.4802], ["Si", 0.5, 0.6667, 0.4802], ["Si", 0.5, 0.1667, 0.4802], ["Si", 0.6667, 0.5, 0.4802], ["Si", 0.8333, 0.8333, 0.4802], ["Si", 0.6667, 1.0, 0.4802], ["Si", 0.8333, 0.3333, 0.4802], ["Si", 0.0, 0.6667, 0.4802], ["Si", 0.0, 0.1667, 0.4802], ["C", 0.1667, 0.6667, 0.4667], ["C", 0.3333, 0.0, 0.4667], ["C", 0.1667, 0.1667, 0.4667], ["C", 0.3333, 0.5, 0.4667], ["C", 0.5, 0.8333, 0.4667], ["C", 0.5, 0.3333, 0.4667], ["C", 0.6667, 0.6667, 0.4667], ["C", 0.8333, 0.0, 0.4667], ["C", 0.6667, 0.1667, 0.4667], ["C", 0.8333, 0.5, 0.4667], ["C", 0.0, 0.8333, 0.4667], ["C", 0.0, 0.3333, 0.4667], ["Si", 0.1667, 0.6667, 0.4262], ["Si", 0.3333, 0.0, 0.4262], ["Si", 0.1667, 0.1667, 0.4262], ["Si", 0.3333, 0.5, 0.4262], ["Si", 0.5, 0.8333, 0.4262], ["Si", 0.5, 0.3333, 0.4262], ["Si", 0.6667, 0.6667, 0.4262], ["Si", 0.8333, 0.0, 0.4262], ["Si", 0.6667, 0.1667, 0.4262], ["Si", 0.8333, 0.5, 0.4262], ["Si", 0.0, 0.8333, 0.4262], ["Si", 0.0, 0.3333, 0.4262], ["C", 1.0, 0.5, 0.4128], ["C", 0.1667, 0.8333, 0.4128], ["C", 0.0, 0.0, 0.4128], ["C", 0.1667, 0.3333, 0.4128], ["C", 0.3333, 0.6667, 0.4128], ["C", 0.3333, 0.1667, 0.4128], ["C", 0.5, 0.5, 0.4128], ["C", 0.6667, 0.8333, 0.4128], ["C", 0.5, 1.0, 0.4128], ["C", 0.6667, 0.3333, 0.4128], ["C", 0.8333, 0.6667, 0.4128], ["C", 0.8333, 0.1667, 0.4128], ["Si", 1.0, 0.5, 0.3721], ["Si", 0.1667, 0.8333, 0.3721], ["Si", 0.0, 0.0, 0.3721], ["Si", 0.1667, 0.3333, 0.3721], ["Si", 0.3333, 0.6667, 0.3721], ["Si", 0.3333, 0.1667, 0.3721], ["Si", 0.5, 0.5, 0.3721], ["Si", 0.6667, 0.8333, 0.3721], ["Si", 0.5, 1.0, 0.3721], ["Si", 0.6667, 0.3333, 0.3721], ["Si", 0.8333, 0.6667, 0.3721], ["Si", 0.8333, 0.1667, 0.3721], ["C", 0.1667, 0.6667, 0.3586], ["C", 0.3333, 0.0, 0.3586], ["C", 0.1667, 0.1667, 0.3586], ["C", 0.3333, 0.5, 0.3586], ["C", 0.5, 0.8333, 0.3586], ["C", 0.5, 0.3333, 0.3586], ["C", 0.6667, 0.6667, 0.3586], ["C", 0.8333, 0.0, 0.3586], ["C", 0.6667, 0.1667, 0.3586], ["C", 0.8333, 0.5, 0.3586], ["C", 0.0, 0.8333, 0.3586], ["C", 0.0, 0.3333, 0.3586], ["H", 0.1667, 0.6667, 0.3356], ["H", 0.3333, 0.0, 0.3356], ["H", 0.1667, 0.1667, 0.3356], ["H", 0.3333, 0.5, 0.3356], ["H", 0.5, 0.8333, 0.3356], ["H", 0.5, 0.3333, 0.3356], ["H", 0.6667, 0.6667, 0.3356], ["H", 0.8333, 0.0, 0.3356], ["H", 0.6667, 0.1667, 0.3356], ["H", 0.8333, 0.5, 0.3356], ["H", 0.0, 0.8333, 0.3356], ["H", 0.0, 0.3333, 0.3356], ["Si", 0.0027, 0.5017, 0.0015], ["Si", 0.164, 0.8313, 0.9974], ["Si", 0.9994, 0.0012, 0.0007], ["Si", 0.1634, 0.3322, 0.0007], ["Si", 0.3362, 0.6712, 0.9996], ["Si", 0.3297, 0.1664, 0.0002], ["Si", 0.4966, 0.4989, 0.0011], ["Si", 0.6654, 0.8358, 0.0018], ["Si", 0.4991, 0.9988, 0.9981], ["Si", 0.6628, 0.335, 0.9971], ["Si", 0.8293, 0.6676, 0.9978], ["Si", 0.83, 0.1702, 0.0011], ["C", 0.1683, 0.6686, 0.0135], ["C", 0.3319, 0.9997, 0.0118], ["C", 0.1652, 0.1676, 0.0141], ["C", 0.3304, 0.5005, 0.0128], ["C", 0.4991, 0.8352, 0.0142], ["C", 0.4979, 0.3327, 0.0131], ["C", 0.6646, 0.667, 0.0135], ["C", 0.8337, 0.0036, 0.0133], ["C", 0.6628, 0.1683, 0.0125], ["C", 0.8322, 0.5009, 0.0116], ["C", 0.9974, 0.8328, 0.0121], ["C", 0.9987, 0.3332, 0.0144], ["Si", 0.1674, 0.6675, 0.0538], ["Si", 0.3332, 0.9996, 0.0531], ["Si", 0.1665, 0.1668, 0.0544], ["Si", 0.3325, 0.5001, 0.0539], ["Si", 0.4992, 0.8337, 0.0542], ["Si", 0.5, 0.3327, 0.0537], ["Si", 0.6666, 0.6665, 0.054], ["Si", 0.8336, 0.0008, 0.0541], ["Si", 0.6653, 0.1671, 0.0535], ["Si", 0.8327, 0.5001, 0.0532], ["Si", 0.9994, 0.8326, 0.0533], ["Si", 0.9999, 0.3331, 0.0545], ["C", 0.1667, 0.5, 0.0675], ["C", 0.3333, 0.8333, 0.0675], ["C", 0.1667, 1.0, 0.0675], ["C", 0.3333, 0.3333, 0.0675], ["C", 0.5, 0.6667, 0.0675], ["C", 0.5, 0.1667, 0.0675], ["C", 0.6667, 0.5, 0.0675], ["C", 0.8333, 0.8333, 0.0675], ["C", 0.6667, 1.0, 0.0675], ["C", 0.8333, 0.3333, 0.0675], ["C", 0.0, 0.6667, 0.0675], ["C", 0.0, 0.1667, 0.0675], ["Si", 0.1667, 0.5, 0.1081], ["Si", 0.3333, 0.8333, 0.1081], ["Si", 0.1667, 1.0, 0.1081], ["Si", 0.3333, 0.3333, 0.1081], ["Si", 0.5, 0.6667, 0.1081], ["Si", 0.5, 0.1667, 0.1081], ["Si", 0.6667, 0.5, 0.1081], ["Si", 0.8333, 0.8333, 0.1081], ["Si", 0.6667, 1.0, 0.1081], ["Si", 0.8333, 0.3333, 0.1081], ["Si", 0.0, 0.6667, 0.1081], ["Si", 0.0, 0.1667, 0.1081], ["C", 0.1667, 0.6667, 0.1217], ["C", 0.3333, 0.0, 0.1217], ["C", 0.1667, 0.1667, 0.1217], ["C", 0.3333, 0.5, 0.1217], ["C", 0.5, 0.8333, 0.1217], ["C", 0.5, 0.3333, 0.1217], ["C", 0.6667, 0.6667, 0.1217], ["C", 0.8333, 0.0, 0.1217], ["C", 0.6667, 0.1667, 0.1217], ["C", 0.8333, 0.5, 0.1217], ["C", 0.0, 0.8333, 0.1217], ["C", 0.0, 0.3333, 0.1217], ["Si", 0.1667, 0.6667, 0.1622], ["Si", 0.3333, 0.0, 0.1622], ["Si", 0.1667, 0.1667, 0.1622], ["Si", 0.3333, 0.5, 0.1622], ["Si", 0.5, 0.8333, 0.1622], ["Si", 0.5, 0.3333, 0.1622], ["Si", 0.6667, 0.6667, 0.1622], ["Si", 0.8333, 0.0, 0.1622], ["Si", 0.6667, 0.1667, 0.1622], ["Si", 0.8333, 0.5, 0.1622], ["Si", 0.0, 0.8333, 0.1622], ["Si", 0.0, 0.3333, 0.1622], ["C", 1.0, 0.5, 0.1756], ["C", 0.1667, 0.8333, 0.1756], ["C", 0.0, 0.0, 0.1756], ["C", 0.1667, 0.3333, 0.1756], ["C", 0.3333, 0.6667, 0.1756], ["C", 0.3333, 0.1667, 0.1756], ["C", 0.5, 0.5, 0.1756], ["C", 0.6667, 0.8333, 0.1756], ["C", 0.5, 1.0, 0.1756], ["C", 0.6667, 0.3333, 0.1756], ["C", 0.8333, 0.6667, 0.1756], ["C", 0.8333, 0.1667, 0.1756], ["Si", 1.0, 0.5, 0.2162], ["Si", 0.1667, 0.8333, 0.2162], ["Si", 0.0, 0.0, 0.2162], ["Si", 0.1667, 0.3333, 0.2162], ["Si", 0.3333, 0.6667, 0.2162], ["Si", 0.3333, 0.1667, 0.2162], ["Si", 0.5, 0.5, 0.2162], ["Si", 0.6667, 0.8333, 0.2162], ["Si", 0.5, 1.0, 0.2162], ["Si", 0.6667, 0.3333, 0.2162], ["Si", 0.8333, 0.6667, 0.2162], ["Si", 0.8333, 0.1667, 0.2162], ["C", 0.1667, 0.6667, 0.2298], ["C", 0.3333, 0.0, 0.2298], ["C", 0.1667, 0.1667, 0.2298], ["C", 0.3333, 0.5, 0.2298], ["C", 0.5, 0.8333, 0.2298], ["C", 0.5, 0.3333, 0.2298], ["C", 0.6667, 0.6667, 0.2298], ["C", 0.8333, 0.0, 0.2298], ["C", 0.6667, 0.1667, 0.2298], ["C", 0.8333, 0.5, 0.2298], ["C", 0.0, 0.8333, 0.2298], ["C", 0.0, 0.3333, 0.2298], ["H", 0.1667, 0.6667, 0.2527], ["H", 0.3333, 0.0, 0.2527], ["H", 0.1667, 0.1667, 0.2527], ["H", 0.3333, 0.5, 0.2527], ["H", 0.5, 0.8333, 0.2527], ["H", 0.5, 0.3333, 0.2527], ["H", 0.6667, 0.6667, 0.2527], ["H", 0.8333, 0.0, 0.2527], ["H", 0.6667, 0.1667, 0.2527], ["H", 0.8333, 0.5, 0.2527], ["H", 0.0, 0.8333, 0.2527], ["H", 0.0, 0.3333, 0.2527], ["Nb", 0.6524, 0.8933, 0.8307], ["O", 0.8463, 0.6761, 0.6253], ["O", 0.0149, 0.1376, 0.7581], ["O", 0.0012, 0.9928, 0.6237], ["O", 0.1001, 0.584, 0.8616], ["Nb", 0.7076, 0.1873, 0.6475], ["O", 0.8144, 0.4529, 0.8567], ["O", 0.1594, 0.8161, 0.9634], ["O", 0.467, 0.4113, 0.8485], ["O", 0.2696, 0.139, 0.7375], ["Nb", 0.9528, 0.4264, 0.8793], ["O", 0.241, 0.3813, 0.733], ["O", 0.5875, 0.8907, 0.7918], ["O", 0.0141, 0.1876, 0.9198], ["Nb", 0.2075, 0.2416, 0.7602], ["O", 0.0133, 0.0176, 0.9652], ["O", 0.17, 0.3375, 0.6227], ["O", 0.6706, 0.7439, 0.8479], ["O", 0.9899, 0.2842, 0.8673], ["N", 0.3962, 0.6593, 0.7346], ["O", 0.3456, 0.7528, 0.9075], ["O", 0.6056, 0.2326, 0.7035], ["Nb", 0.534, 0.8223, 0.9371], ["O", 0.351, 0.6862, 0.964], ["O", 0.6742, 0.6737, 0.7612], ["O", 0.8341, 0.1945, 0.9654], ["Nb", 0.3126, 0.2956, 0.6516], ["Nb", 0.7362, 0.6086, 0.8602], ["Nb", 0.3514, 0.4558, 0.8245], ["Nb", 0.6415, 0.5489, 0.939], ["O", 0.5198, 0.1958, 0.9036], ["Nb", 0.9859, 0.3308, 0.9409], ["O", 0.5826, 0.6887, 0.9231], ["Nb", 0.0163, 0.8399, 0.6437], ["O", 0.8647, 0.3025, 0.6737], ["O", 0.4685, 0.6002, 0.7978], ["Mg", 0.2307, 0.9849, 0.7043], ["N", 0.7287, 0.3998, 0.7784], ["Mg", 0.828, 0.1011, 0.8938], ["O", 0.0557, 0.8676, 0.6819], ["Mg", 0.1835, 0.6769, 0.9421], ["O", 0.5219, 0.004, 0.6235], ["O", 0.3531, 0.6938, 0.6229], ["Mg", 0.6256, 0.1657, 0.9365], ["O", 0.306, 0.1654, 0.9648], ["Nb", 0.3018, 0.737, 0.8685], ["N", 0.7998, 0.6547, 0.9606], ["Nb", 0.5086, 0.8237, 0.6463], ["Nb", 0.3242, 0.5339, 0.7028], ["O", 0.3243, 0.1666, 0.6773], ["N", 0.1638, 0.294, 0.8094], ["O", 0.6611, 0.3075, 0.6245], ["O", 0.6469, 0.9861, 0.9156], ["Nb", 0.1571, 0.1432, 0.9392], ["Nb", 0.8575, 0.4633, 0.8115], ["O", 0.7271, 0.1758, 0.7463], ["Nb", 0.0449, 0.3703, 0.6544], ["O", 0.0236, 0.4945, 0.9663], ["O", 0.7552, 0.0497, 0.8543], ["Mg", 0.8078, 0.0654, 0.7651], ["Nb", 0.737, 0.3565, 0.7361], ["O", 0.0169, 0.0483, 0.8537], ["O", 0.3161, 0.1708, 0.6227], ["O", 0.6138, 0.0029, 0.6724], ["O", 0.4084, 0.3417, 0.7857], ["O", 0.323, 0.2996, 0.9143], ["O", 0.0716, 0.5011, 0.9146], ["O", 0.1688, 0.5251, 0.6796], ["O", 0.4624, 0.4585, 0.6264], ["O", 0.9195, 0.7553, 0.8688], ["N", 0.8381, 0.1745, 0.6248], ["O", 0.8935, 0.3025, 0.8164], ["N", 0.1671, 0.8366, 0.6261], ["O", 0.9047, 0.4856, 0.724], ["O", 0.8279, 0.2821, 0.912], ["O", 0.4659, 0.7013, 0.6763], ["N", 0.3977, 0.9513, 0.7194], ["O", 0.6642, 0.9157, 0.7367], ["O", 0.4702, 0.8529, 0.8469], ["Nb", 0.1194, 0.9673, 0.871], ["O", 0.0213, 0.4834, 0.6244], ["O", 0.664, 0.8477, 0.9671], ["Nb", 0.6032, 0.484, 0.779], ["O", 0.1323, 0.2651, 0.6707], ["O", 0.1455, 0.3167, 0.9644], ["O", 0.6518, 0.3366, 0.9618], ["Mg", 0.4393, 0.2849, 0.7107], ["Nb", 0.9781, 0.1839, 0.8279], ["O", 0.511, 0.9921, 0.963], ["O", 0.849, 0.0229, 0.8059], ["O", 0.2207, 0.8584, 0.8647], ["Nb", 0.5822, 0.0355, 0.7146], ["O", 0.295, 0.1355, 0.8639], ["O", 0.4176, 0.4358, 0.6868], ["O", 0.3162, 0.5668, 0.8503], ["N", 0.6409, 0.4996, 0.8946], ["O", 0.0192, 0.6103, 0.8018], ["Nb", 0.5487, 0.7504, 0.7601], ["O", 0.581, 0.4173, 0.7389], ["Nb", 0.4481, 0.2975, 0.8871], ["O", 0.1186, 0.9977, 0.9104], ["O", 0.6557, 0.8279, 0.6243], ["O", 0.4904, 0.4895, 0.9658], ["O", 0.7184, 0.5527, 0.8178]]}, "definitions": "The barrier for holes is the channel's valence edge less the insulator's, and that for electrons is the insulator's conduction edge less the channel's. By our own rule, the glass's valence edge passes over one filled level for every 20 anions, which in oxides usually puts it 0.2 to 0.7 eV under the highest, and with nitrogen can put it further. Its conduction edge passes over up to as many empty levels that are spread over fewer than ten atoms.", "run_times": ["r²SCAN and HSE06 on the channel's crystal (8 atoms): 8 s on 16 vCPUs (Intel Xeon).", "melt, quench and vibrations of the glass with PET-MAD, 6 runs (105 atoms): 1,628 to 2,137 s each on 4 vCPUs (AMD EPYC).", "r²SCAN relaxation of the glass in the DFT code, 6 runs (105 atoms): 255 to 582 s each on 16 vCPUs (AMD EPYC, Intel Xeon).", "levels of the glass in the DFT code, once with HSE06 and twice with dielectric-dependent PBE0, 6 runs (105 atoms): 247 to 848 s each on 16 vCPUs (AMD EPYC, Intel Xeon).", "melt and quench of the insulator on the channel with PET-MAD, 10 runs (272 atoms): 800 to 2,025 s each on 16 vCPUs (AMD EPYC, Intel Xeon).", "r²SCAN relaxation of the stack in the DFT code, 10 runs (368 atoms): 185 to 612 s each on 16 vCPUs (AMD EPYC, Intel Xeon)."]}